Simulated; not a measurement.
{"formula": "CrP", "space_group": "P6_3/mmc", "property": "relaxed structure and formation energy", "method": {"name": "r²SCAN", "program": "dft", "known_error": "On magnetic metals in our tests, it missed measured formation enthalpies by 0.08 eV per atom and volumes by 2% on average. Its competing phases and elements may have used any of our builds. Put on one zero, their energies agreed within 0.13 meV per atom in nine of ten, but about one magnetic run in fifty ended in another state."}, "notes": ["A learned potential took the relaxation's first steps, and DFT finished it. No distortion of lower symmetry was looked for, except any that an order of spins or orbitals brings, so the crystal may be unstable against one.", "The hull is built from a list of measured and predicted phases of these elements, in the same method. Most of those were relaxed by a learned potential and then loosely by DFT, which in a few left the potential's cell as it was.", "In our tests the cohesive energies of 22 transition metals missed by 0.4 eV per atom on average, and a compound carries its elements' errors in proportion.", "The states at the Fermi level are averaged over about 0.1 eV.", "The formation energy is relative to antiferromagnetic bcc Cr and black P (measured enthalpies usually start from red P or else from white P, which lies higher).", "r²SCAN puts the magnetic metals Cr, Fe and Co too low in energy beside many of their compounds, so one that has been made can seem unstable, most of all where that element is among its competing phases. In our tests, the formation energies of CoSb, Co₂P, Zr₂Co, HfCo₂, FeGe, FeSi and Cr₃Si lay about 0.1 to 0.2 eV per atom above measured ones, but those of Pt's alloys with Cr or Fe (CrPt₃, FePt, FePt₃ and Fe₃Pt) lay about as far below.", "A non-collinear magnetic order, of which none was calculated, may be lower.", "r²SCAN can give a metal moments that are too large, or that the real one lacks, and can choose the wrong order."], "caution": "Some of these results are doubtful; see the notes after them.", "structure": {"cell": {"a": 3.45, "c": 5.646}, "sites": [["Cr", "2a", 0, 0, 0], ["P", "2c", "1/3", "2/3", 0.25]], "relaxed_in": "r²SCAN", "before_relaxation": {"source": "a guess, made by putting other elements into another crystal's structure, and relaxing or resizing it with learned potentials", "space_group": "P6_3/mmc", "cell": {"a": 3.062, "c": 5.934}, "sites": [["Cr", "2a", 0, 0, 0], ["P", "2c", "1/3", "2/3", 0.25]]}}, "values": {"formation_energy_eV_per_atom": -0.561, "energy_above_hull_meV_per_atom": 10, "cohesive_energy_eV_per_atom": 4.0, "band_gap_eV": 0.0, "states_at_fermi_level_per_eV_per_atom": 0.42, "unenhanced_sommerfeld_coefficient_mJ_per_K2_per_mol_of_atoms": 0.98, "density_g_per_cm3": 4.74, "volume_Å3_per_atom": 14.55, "magnetic_order": "antiferromagnetic", "kind_of_order_is_decided_in_this_method": true, "net_moment_μB_per_formula_unit": 0.0, "dimensions_of_bonding": 3, "is_polar": false, "nearest_neighbours_Å": {"Cr–P": 2.44}, "neighbours": {"Cr": "6 P at 2.44 Å and 2 Cr at 2.82 Å [CrP₆ octahedron]", "P": "6 Cr at 2.44 Å"}, "lowest_mixture_of_other_formulas": [{"formula": "Cr4P3", "space_group": "C2/m", "share_of_atoms": 0.7, "formation_energy_eV_per_atom": -0.501, "structure_is_by_analogy": true}, {"formula": "CrP2", "space_group": "Pnnm", "share_of_atoms": 0.3, "formation_energy_eV_per_atom": -0.419, "structure_is_by_analogy": true}], "energy_above_that_mixture_meV_per_atom": -85}, "measured": ["Measured on CrP (Pnma): density 5.49 g/cm³ (theoretical density).", "Measured on CrP (Pnma): density 5.49 g/cm³ (X-ray).", "Measured on CrP (Pnma): formation enthalpy -124 kJ/mol (give or take 0.044, at 298 K, by chemical transport).", "Measured on CrP (Pnma): formation enthalpy -106.7 kJ/mol (298 K).", "Measured on CrP (Pnma): volume 12.47 Å³/atom (diffraction)."], "notes_on_the_results": {"notes": ["Through its 6 P, Cr shares faces with 2 Cr, edges with 6 Cr, and corners with 12 Cr (Cr–P–Cr 132°).", "The crystal lies 10 meV per atom above another structure of this formula, one from the Materials Project in space group Pnma. That structure has a formation energy of −0.571 eV per atom and 13.9 Å³ per atom, and is listed with 8 atoms in its primitive cell. On its own mesh of k-points, that structure's gap is zero in r²SCAN (a full calculation may find another magnetic order, and a gap that differs by about 1 eV). The Materials Project or the COD lists a sample in that space group.", "In its magnetic order, a distortion strains the crystal by up to 2.8% and shifts atoms by up to 0.05 Å, which is averaged out in the structure that is given."]}, "run_times": {"relaxation_and_ground_state": ["The learned potential PET-OMat, first guess at the structure, which DFT may not use (4 atoms): 7 s on 4 vCPUs (AMD EPYC).", "r²SCAN single point, 27 runs: from 3 s (4 atoms, 864 k-points, light settings) to 25 s (8 atoms, 400 k-points, spin-polarised, light settings) on 4 vCPUs (Intel Xeon), summing to 4.7 min.", "r²SCAN single point, 7 runs (spin-polarised): from 7 s (8 atoms, 720 k-points) to 22 s (16 atoms, 216 k-points, light settings) on 16 vCPUs (Intel Xeon), summing to 98 s.", "r²SCAN relaxation, 3 runs (4 atoms): from 6 s (1,008 k-points, 6 steps) to 17 s (864 k-points, spin-polarised, 11 steps) on 4 vCPUs (Intel Xeon), summing to 36 s.", "r²SCAN relaxation, 14 runs: from 5 s (8 atoms, 320 k-points, spin-polarised, 3 steps) to 26 s (8 atoms, 432 k-points, spin-polarised, 17 steps) on 16 vCPUs (Intel Xeon), summing to 3.2 min.", "r²SCAN single point with band energies (8 atoms, 720 k-points, bands at 307 k-points, spin-polarised): 18 s on 16 vCPUs (Intel Xeon).", "Together these used 1.7 vCPU-hours."]}}